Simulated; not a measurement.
{"formula": "CoPS", "space_group": "Pbca", "property": "relaxed structure and formation energy", "method": {"name": "r²SCAN", "program": "dft", "known_error": "On compounds other than oxides and halides in our tests, it missed measured formation enthalpies by 0.06 eV per atom and volumes by 1.6% on average. Its competing phases and elements may have used any of our builds. Put on one zero, their energies agreed within 0.13 meV per atom in nine of ten, but about one magnetic run in fifty ended in another state."}, "notes": ["A learned potential took the relaxation's first steps, and DFT finished it. No distortion of lower symmetry was looked for, except any that an order of spins or orbitals brings, so the crystal may be unstable against one.", "The hull is built from a list of measured and predicted phases of these elements, in the same method. Most of those were relaxed by a learned potential and then loosely by DFT, which in a few left the potential's cell as it was.", "In our tests the cohesive energies of 22 transition metals missed by 0.4 eV per atom on average, and a compound carries its elements' errors in proportion.", "The gap in r²SCAN is typically 20 to 30% too narrow, by our tests."], "structure": {"cell": {"a": 5.404, "b": 5.462, "c": 10.826}, "sites": [["Co", "8c", 0.0051, 0.1845, 0.1256], ["P", "8c", 0.1204, 0.6862, 0.5684], ["S", "8c", 0.1156, 0.0767, 0.3233]], "relaxed_in": "r²SCAN", "before_relaxation": {"source": "a guess, made by putting other elements into another crystal's structure, and relaxing or resizing it with learned potentials", "space_group": "Pbca", "cell": {"a": 5.411, "b": 5.474, "c": 10.858}, "sites": [["Co", "8c", 0.0037, 0.1865, 0.1251], ["P", "8c", 0.1198, 0.6851, 0.5687], ["S", "8c", 0.1148, 0.0788, 0.3233]]}}, "values": {"formation_energy_eV_per_atom": -0.609, "energy_above_hull_meV_per_atom": 0, "cohesive_energy_eV_per_atom": 4.3, "band_gap_eV": 1.21, "gap_is_direct": false, "least_direct_gap_eV": 1.42, "density_g_per_cm3": 5.07, "volume_Å3_per_atom": 13.32, "magnetic_order": "none", "dimensions_of_bonding": 3, "is_polar": false, "nearest_neighbours_Å": {"P–S": 2.16, "Co–P": 2.21}, "neighbours": {"Co": "3 P (2 at 2.21 and 1 at 2.23 Å) and 3 S (1 at 2.25, 1 at 2.30 and 1 at 2.31 Å) [CoP₃S₃ octahedron, angles 80 to 98°]", "P": "1 S at 2.16 Å and 3 Co (2 at 2.21 and 1 at 2.23 Å)", "S": "1 P at 2.16 Å and 3 Co (1 at 2.25, 1 at 2.30 and 1 at 2.31 Å)"}, "shortest_distances_of_other_pairs_Å": {"Co–Co": 3.39}, "lowest_mixture_of_other_formulas": [{"formula": "CoP3", "space_group": "Im-3", "share_of_atoms": 0.381, "formation_energy_eV_per_atom": -0.511, "structure_is_from": "the Materials Project"}, {"formula": "Co3S4", "space_group": "Fd-3m", "share_of_atoms": 0.333, "formation_energy_eV_per_atom": -0.541, "structure_is_from": "the Materials Project"}, {"formula": "Co2PS3", "space_group": "P2_1", "share_of_atoms": 0.286, "formation_energy_eV_per_atom": -0.5, "structure_is_from": "the Materials Project"}], "energy_above_that_mixture_meV_per_atom": -92}, "measured": ["Measured on CoPS (pyrite-type derivative, tetragonal): band gap 0.4 eV (298 K).", "Measured on CoPS (pyrite-type derivative): density 5.08 g/cm³ (298 K, tetragonal, X-ray density).", "Measured on CoPS (pyrite-type derivative, tetragonal): density 5.08 g/cm³ (298 K, X-ray density)."], "notes_on_the_results": {"notes": ["Through its 3 S, Co shares corners with 6 Co (Co–S–Co 113 to 117°). That count leaves out P.", "The formation energy is relative to ferromagnetic fcc Co (lower in r²SCAN than its usual form), black P (measured enthalpies usually start from red P or else from white P, which lies higher) and orthorhombic S₈.", "Another structure of this formula, one built by analogy with a form of FePS, in space group P2_1/c, lies 2 meV per atom below the crystal, which counts as a tie, and has nearly the same volume.", "The relaxed crystal is itself among the listed phases, one built by analogy with a form of CoPSe.", "No moments survive from a start with parallel spins.", "The band gap is indirect, from a point near k = (0, 0.36, 0.23) to Γ. The least direct gap lies at a point near k = (0, 0.34, 0.11). Here k is in the reciprocal axes of the conventional cell."]}, "run_times": {"relaxation_and_ground_state": ["The learned potential PET-OMat, first guess at the structure, which DFT may not use (24 atoms): 11 s on 4 vCPUs (AMD EPYC).", "r²SCAN single point (24 atoms, 36 k-points, spin-polarised): 29 s on 4 vCPUs (AMD EPYC).", "r²SCAN single point (24 atoms, 144 k-points): 9 s on 16 vCPUs (AMD EPYC).", "r²SCAN relaxation (24 atoms, 36 k-points, 6 steps): 9 s on 16 vCPUs (AMD EPYC).", "r²SCAN single point with band energies, 3 runs (24 atoms, 36 k-points): from 10 s (bands at 35 k-points) to 15 s (bands at 73 k-points) on 16 vCPUs (AMD EPYC), summing to 39 s.", "Together these used 18 vCPU-minutes."]}}